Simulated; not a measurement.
{"formula": "MoCl2", "space_group": "Cmce", "property": "spin–orbit splittings at the band edges", "method": {"name": "r²SCAN with spin–orbit coupling", "program": "dft", "known_error": "In our tests on 11 semiconductors with no atom heavier than tellurium, r²SCAN's split-off energies were typically 5% under the measured ones (in Carrier and Wei, arXiv:cond-mat/0403409), while its gaps are usually too narrow, and its spin splittings have had only one test against measurement (Sakano et al., arXiv:1205.3005)."}, "notes": ["The bands, and so the gap, were made self-consistent with spin–orbit coupling, with no atom moved.", "The crystal has an inversion, which with time reversal keeps every level twofold, so no band's spins are split.", "Coordinates of k are in the reciprocal axes of the conventional cell.", "The remaining notes are on the crystal's structure and ground state.", "A U works against bonds between atoms of Mo or W, and favours moments in their place. There are such bonds in this crystal, whose energy above the hull may therefore be much too high, unless the competing phases have them too.", "In our tests on five chlorides and bromides, the gap in r²SCAN with a U was up to 1.5 eV too narrow."], "caution": "The crystal's structure or ground state is in some doubt; see the notes after the results.", "structure": {"cell": {"a": 13.864, "b": 11.302, "c": 11.32}, "sites": [["Mo", "8d", 0.1329, 0, 0], ["Mo", "8f", 0, 0.0661, 0.1478], ["Mo", "8f", 0, 0.148, 0.9341], ["Cl", "8d", 0.3035, 0, 0], ["Cl", "8f", 0, 0.1463, 0.3534], ["Cl", "16g", 0.1264, 0.0795, 0.794], ["Cl", "16g", 0.1269, 0.2063, 0.0792]], "relaxed_in": "r²SCAN+U+rVV10 (U = 2.7 eV on Mo)", "starting_structure": "a measured one from the Crystallography Open Database"}, "values": {"r²SCAN_gap_without_the_coupling_eV": 2.78, "r²SCAN_gap_with_the_coupling_eV": 2.77, "valence_top_at": "near k = (0.04, 0.37, 0.33)", "conduction_bottom_at": "near k = (0.18, 0.7, 0.27)", "valence_spin_splitting_meV": 0, "valence_spin_splitting_coefficient_α_eV_Å": 0, "conduction_spin_splitting_meV": 0, "conduction_spin_splitting_coefficient_α_eV_Å": 0}, "ground_state": {"method": "r²SCAN+U+rVV10", "program": "dft", "energy_above_hull_meV_per_atom": 323, "magnetic_order": "none"}, "notes_on_the_results": {"notes": ["Without the coupling, neither edge is a threefold level that lies clear of the other bands, so no split-off energy is given.", "The remaining notes are on the crystal's structure and ground state.", "The lowest calculated mixture of competing phases rests on the fitted energy of Mo, with which that metal's compounds are usually off by 0.1 eV for each of its atoms, and seldom by over 0.3. Alloys and other metal-rich compounds of Mo are left out in r²SCAN+U+rVV10, and one of them might lower the mixture."]}, "run_times": {"this_property": ["r²SCAN single point (36 atoms, 16 k-points): 13 s on 4 vCPUs (AMD EPYC).", "r²SCAN single point (36 atoms, 60 k-points): 12 s on 16 vCPUs (AMD EPYC).", "r²SCAN single point with band energies, 3 runs (36 atoms, 16 k-points): from 17 s (bands at 20 k-points) to 19 s (bands at 22 k-points) on 16 vCPUs (AMD EPYC), summing to 54 s.", "r²SCAN+SOC single point with band energies (36 atoms, 16 k-points, with a search for the band edges over many further k-points): 55 s on 16 vCPUs (Intel Xeon).", "Together these used 33 vCPU-minutes."]}}